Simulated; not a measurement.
{"formula": "V2NiRh", "space_group": "I4/mmm", "property": "electric field gradients and quadrupole couplings", "method": {"name": "r²SCAN", "program": "our DFT code", "known_error": "In our tests on 74 crystals, 83 quadrupole couplings of various elements lay typically 10% from the measured ones, and within 25% four times in five, though small ones can be far off."}, "notes": ["The gradients are for atoms at rest. Vzz is the tensor's principal value of largest size. A coupling is the size of eQVzz/h, for the isotope's tabulated quadrupole moment Q (Stone, IAEA, INDC(NDS)-0833, 2021).", "The gradient at Ni is less sure than the known error says. In our repeats of gradients over 0.3 × 10²¹ V/m² that passed our other checks, our DFT code's and VASP's sizes differed by over a quarter at 17 of 48 sites of Ni and 12 of 44 of Ir, against 4% of all others."], "caution": "Some of these results are doubtful; see the notes after them.", "values": {"sites": {"V": {"Vzz_1e21_V_per_m2": 1.1, "asymmetry": 0.0, "Vzz_axis": "along c", "isotope": "51V", "quadrupole_coupling_size_MHz": 1.39, "highest_NQR_line_MHz": 0.297}, "Ni": {"Vzz_1e21_V_per_m2": 0.83, "asymmetry": 0.0, "isotope": "61Ni", "quadrupole_coupling_size_MHz": 3.26, "highest_NQR_line_MHz": 1.63}, "Rh": {"Vzz_1e21_V_per_m2": 1.44, "asymmetry": 0.0}}}, "structure": {"cell": {"a": 3.681, "c": 7.381}, "sites": [["V", "4d", 0, 0.5, 0.25], ["Ni", "2a", 0, 0, 0], ["Rh", "2b", 0, 0, 0.5]], "relaxed_in": "r²SCAN", "starting_structure": "a calculated one from the Alexandria database"}, "ground_state": {"method": "r²SCAN", "program": "our DFT code", "energy_above_hull_meV_per_atom": 38, "magnetic_order": "none"}, "notes_on_the_results": {"notes": ["By Löwdin's projections, V's d orbitals hold 3.95 electrons, and dxy + dx²−y² − (dxz + dyz)/2 − dz² is +0.22, with z along the axis of Vzz. These counts move charge from anions to cations, so they compare only between sites with like neighbours, and to about 0.03 electron. A positive imbalance makes Vzz more positive, but uneven p orbitals, which aren't counted, often outweigh it.", "At Ni and Rh, a coarser mesh of k-points may change the gradient by up to a quarter, or by 0.04 × 10²¹ V/m² where it is small."]}, "run_times": {"this_property": ["Our DFT code, r²SCAN single point with electric field gradients (4 atoms, 21,296 k-points): 24 s on 16 vCPUs (Intel Xeon).", "Our DFT code, r²SCAN single point with electric field gradients (4 atoms, 8,192 k-points): 54 s on 4 vCPUs (Intel Xeon).", "Our DFT code, r²SCAN single point (4 atoms, 4,500 k-points): 41 s on 4 vCPUs (Intel Xeon).", "Together these used 13 vCPU-minutes."]}}